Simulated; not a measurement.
{"formula": "KMn2SnBr8", "space_group": "P-3", "property": "band gap", "method": {"name": "HSE06, without phonons or spin–orbit coupling, but for the values that name the coupling", "program": "dft", "known_error": "We have no test on such magnets, and in our tests on 44 magnetic insulators of 3d metals HSE06 missed the measured gap by 0.7 eV on average."}, "notes": ["The least direct gap is taken within one spin.", "HSE06's band edges were sought on its k-mesh, at points where the ground state's bands lie at or near their edges, and where its own levels pointed to a narrower gap. So a place that symmetry doesn't fix is usually taken from those bands, and is only rough.", "HSE06 can hold up moments and open a false gap in a compound that is really a metal, as many with one d electron or a mixed valence are.", "That is with the moments along c, and is only an estimate, since a magnet's band edges may be other states in the two methods.", "Coordinates of k are in the reciprocal axes of the conventional cell.", "The remaining notes are on the crystal's structure and ground state.", "r²SCAN+U+rVV10 can choose the wrong magnetic order, or give one to a crystal that really has none."], "caution": "The crystal's structure or ground state is in some doubt; see the notes after the results.", "structure": {"cell": {"a": 6.777, "c": 9.622}, "sites": [["K", "1a", 0, 0, 0], ["Mn", "2d", "1/3", "2/3", 0.25], ["Sn", "1b", 0, 0, 0.5], ["Br", "2d", "1/3", "2/3", -0.0023], ["Br", "6g", 0.0264, 0.3393, 0.6738]], "relaxed_in": "r²SCAN+U+rVV10 (U = 1.7 eV on Mn)", "starting_structure": "a calculated one from the Alexandria database"}, "values": {"band_gap_eV": 0.59, "gap_type": "between opposite spins", "valence_top_at": "near k = (0.25, −0.12, 0.44)", "conduction_bottom_at": "Γ", "least_direct_gap_eV": 1.41, "least_direct_gap_at": "Γ", "band_gap_with_spin_orbit_eV": 0.58, "sizes_of_the_largest_moments_within_atomic_spheres_μB": {"Mn": 4.34, "Sn": 0.21}}, "ground_state": {"method": "r²SCAN+U+rVV10", "program": "dft", "energy_above_hull_meV_per_atom": 127, "band_gap_eV": 0.17, "band_gap_with_spin_orbit_eV": 0.16, "magnetic_order": "ferromagnetic"}, "notes_on_the_results": {"notes": ["The valence top is in the minority spin, and the conduction bottom in the other.", "The gap with spin–orbit coupling is HSE06's, less the 0.01 eV that the coupling takes from the gap in r²SCAN+U+rVV10 on this structure.", "The remaining notes are on the crystal's structure and ground state.", "The gap depends on the magnetic order: on the k-points of the final runs in r²SCAN+U+rVV10, an order with opposed spins at +2.4 meV per Mn has a gap about 0.3 eV wider than the given order's."]}, "run_times": {"this_property": ["HSE06 single point with band energies, 3 runs (12 atoms, 18 k-points, spin-polarised): from 24 s (bands at 4 k-points) to 52 s (bands at 3 k-points) on 16 vCPUs, summing to 1.9 min.", "PBEsol+U single point, 2 runs (12 atoms, 9 k-points, spin-polarised): 9 s each on 4 vCPUs (Intel Xeon).", "PBEsol+U search for the lowest filling of the orbitals (12 atoms, 9 k-points, spin-polarised, light settings): 11 s on 4 vCPUs (Intel Xeon).", "Together these used 33 vCPU-minutes."]}}